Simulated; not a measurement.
{"formula": "Sr2Au2Al", "space_group": "C2/m", "property": "Mössbauer parameters", "of": {"nucleus": "197Au"}, "method": {"name": "r²SCAN", "program": "dft", "known_error": "Those of linear gold(I) were 11 to 38% too small, and those of square-planar gold(III) up to 1.9 mm/s off, most of all where the measured one is near zero."}, "notes": ["Spin–orbit coupling is left out, which can move the gradients at and beside Au. In our tests it moved some heavy elements' by next to nothing, and Bi's in Bi₂Se₃ by over half.", "The line was fitted to shifts from −1.47 to +2.45 mm/s, so one outside that range may be further off."], "structure": {"cell": {"a": 11.918, "b": 4.513, "c": 11.349, "beta": 118.97}, "sites": [["Sr", "4i", 0.0041, 0, 0.1667], ["Sr", "4i", 0.1855, 0, 0.61], ["Au", "4i", 0.3426, 0, 0.9327], ["Au", "4i", 0.4984, 0, 0.6294], ["Al", "4i", 0.2783, 0, 0.1279]], "relaxed_in": "r²SCAN", "starting_structure": "a calculated one from the Alexandria database"}, "values": {"sites": {"Au1": {"isomer_shift_mm_per_s": null, "quadrupole_splitting_mm_per_s": -2.13, "Vzz_1e21_V_per_m2": -19.3, "asymmetry": 0.5, "Vzz_axis": "along b"}, "Au2": {"isomer_shift_mm_per_s": null, "quadrupole_splitting_mm_per_s": -3.16, "Vzz_1e21_V_per_m2": -27.5, "asymmetry": 0.72, "Vzz_axis": "towards a neighbouring Al"}}}, "ground_state": {"method": "r²SCAN", "program": "dft", "energy_above_hull_meV_per_atom": 36, "magnetic_order": "none"}, "notes_on_the_results": {"notes": ["The parameters are for atoms at rest. Velocities are for the γ ray of 77.3 keV. The splitting has the sign of eQVzz, for the ground level's tabulated quadrupole moment Q of +547 mb (Stone, IAEA, INDC(NDS)-0833, 2021). A site's number counts its element's sites in the structure's order.", "At Au1 the isomer shift comes out as +5.81 mm/s.", "At Au2 the isomer shift comes out as +6.04 mm/s.", "By Löwdin's projections in the DFT code, Au1's d orbitals hold 9.61 electrons, and dxy + dx²−y² − (dxz + dyz)/2 − dz² is +0.04, with z along the axis of Vzz; Au2's d orbitals hold 9.68 electrons, and dxy + dx²−y² − (dxz + dyz)/2 − dz² is +0.02, with z along the axis of Vzz. These counts move charge from anions to cations, so they compare only between sites with like neighbours, and to about 0.03 electron. A positive imbalance makes Vzz more positive, but uneven p orbitals, which aren't counted, often outweigh it.", "The isomer shift is against a source in Pt, from the density at the nucleus by a straight line that is fitted to the measured shifts of 12 sites. It misses those by nearly a fifth of their range, so the shift isn't given as a value."]}, "run_times": {"this_property": ["r²SCAN single point with electric field gradients (10 atoms, 1,512 k-points): 1.8 min on 16 vCPUs (Intel Xeon).", "r²SCAN single point with electric field gradients on a coarser k-mesh as a check (10 atoms, 810 k-points): 5.4 min on 4 vCPUs (Intel Xeon).", "r²SCAN single point (10 atoms, 384 k-points): 27 s on 16 vCPUs (Intel Xeon).", "Together these used 57 vCPU-minutes."]}}